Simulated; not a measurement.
{"formula": "MgSeO4", "space_group": "Pnma", "property": "point defect", "of": {"defect": "interstitial O"}, "method": {"name": "DD-RSH-CAM supercell at one k-point, with the atoms held where r²SCAN left them after a search in PBEsol, and corrected for its size", "program": "VASP 6.6.1, with our DFT code for the band gap and the permittivities, and pydefect 0.10.1 for the correction"}, "notes": ["Charges from +2 to −2 were calculated, in a supercell of 96 atoms whose images lie 11.3 Å apart. There, at one mean-value k-point, away from Γ, VASP relaxed 18 defect structures with PBEsol, and then, with r²SCAN, the best at each charge that the defect held. A relaxation stops, often at its first step in the second functional, once it is predicted to gain under 4 meV more in the first or 8 meV in the second, and that gain is counted. One that runs out of steps may have up to 50 meV left. The size correction (after Kumagai and Oba) uses a static permittivity of 7.2 to 8.5 by axis.", "Each charge's spin was chosen at a k-point that splits degenerate levels, and in PBEsol unless another came close there, so a higher one may be the true one. Only its likeliest places were calculated, so a lower one may have been missed. Only the nearest neighbours are listed, so longer bonds may be left out.", "The remaining notes are on the crystal's structure and ground state.", "The gap in r²SCAN is typically 20 to 30% too narrow, by our tests."], "caution": "Some of these results are doubtful; see the notes after them.", "values": {"host_band_gap_eV": 8.44, "stable_charges": [2, 1, 0, -2], "transition_levels": [{"charges": "+2/+1", "above_valence_band_eV": 2.39, "below_conduction_band_eV": 6.05}, {"charges": "+1/0", "above_valence_band_eV": 3.1, "below_conduction_band_eV": 5.34}, {"charges": "0/-2", "above_valence_band_eV": 5.71, "below_conduction_band_eV": 2.73}]}, "structure": {"cell": {"a": 9.035, "b": 6.712, "c": 4.918}, "sites": [["Mg", "4a", 0, 0, 0], ["Se", "4c", 0.1808, 0.25, 0.4756], ["O", "4c", 0.1219, 0.25, 0.7941], ["O", "4c", 0.3644, 0.25, 0.4444], ["O", "8d", 0.1247, 0.0467, 0.3281]], "relaxed_in": "r²SCAN", "starting_structure": "a calculated one from the Materials Project"}, "ground_state": {"method": "r²SCAN", "program": "our DFT code", "energy_above_hull_meV_per_atom": 0, "magnetic_order": "none"}, "notes_on_the_results": {"notes": ["VASP then ran DD-RSH-CAM on five of the defect's structures and on the perfect cell, with the atoms held. Those are the states that were stable in r²SCAN or might become so, and the hybrid hasn't tested any other charge. The valence-band top is the perfect cell's highest level, moved by r²SCAN's step from its k-point to the true top, and the gap of 8.4 eV is DD-RSH-CAM's by our DFT code. DD-RSH-CAM's share of exact exchange falls from 100% at short range to 36% at long range, which is the inverse of the crystal's electronic permittivity, and is half way between at 0.3 Å.", "As the Fermi level rises through the gap, the defect's charge goes from +2 to +1, then 0, then −2. (+2/+1) lies 2.39 eV above the valence-band top and 6.05 eV below the conduction-band bottom. (+1/0) lies 3.10 eV above the valence-band top and 5.34 eV below the conduction-band bottom. (0/−2) lies 5.71 eV above the valence-band top and 2.73 eV below the conduction-band bottom. It takes more than one electron at once (negative U), and there the charge −1 lies 0.44 eV higher.", "Counting from the valence-band top, the study from r²SCAN's energies, in HSE06's gap of 5.6 eV, has (+2/+1) at 1.02 eV; (+1/0) at 1.62 eV; (0/−2) at 3.68 eV. That puts (+2/+1) 4.61 eV, (+1/0) 4.01 eV and (0/−2) 1.94 eV below HSE06's conduction-band bottom.", "At a charge of −2, it has 1 Se at 1.75 Å and 2 Mg at 2.04 Å. At a charge of 0, it has 1 O at 1.45 Å and 1 Se at 1.73 Å. At a charge of +1, with one unpaired electron and 91% of the atoms' spin on two O, it has 1 O at 1.32 Å. At a charge of +2, it has 2 O at 1.43 to 1.48 Å.", "At a charge of +2, DD-RSH-CAM leaves a force of 3.1 eV/Å, net of any in the perfect cell, on an atom, so that state might gain up to some tenths of an eV by relaxing.", "In the study in r²SCAN, the last hole at a charge of +2 is bound hardly more deeply, if at all, than one that traps itself in the perfect crystal, which gains 0.91 eV with its self-interaction avoided. So it may belong or pass to the host, and that charge may not be stable. In our tests on nine oxides of Zn, Cd or main-group metals, DD-RSH-CAM's gap was always wider than the measured one, by 0.7 eV on average. So this gap may be too wide, and levels may lie nearer one edge or both than is given.", "Another form of this crystal is 2 meV per atom lower, so this one may be unstable to a distortion that this supercell can't hold."], "on_the_method": {"known_error": "This sort of defect wasn't checked systematically, but donors' levels deeper than 0.1 eV were 0.4 eV from measured ones on average, and anion vacancies' 0.2 eV."}}, "run_times": {"this_property": ["Our DFT code, r²SCAN DFPT permittivity and Born charges with their ground state (24 atoms, 36 k-points, further k-points of its own for the field's response): 18 s on 16 vCPUs (AMD EPYC).", "Our DFT code, RPA@r²SCAN dielectric matrix at one q-point with its ground state (24 atoms, 2 k-points, 1,244 empty bands, 150 eV screening cutoff): 23 s on 16 vCPUs (AMD EPYC).", "Our DFT code, DD-RSH-CAM single point (24 atoms, 16 k-points): 37 s on 16 vCPUs (AMD EPYC).", "Our DFT code, DD-RSH-CAM's screened stand-in single point with band energies (24 atoms, 16 k-points, bands at 2 k-points): 51 s on 16 vCPUs (AMD EPYC).", "Our DFT code, r²SCAN single point (24 atoms, 36 k-points): 13 s on 4 vCPUs (AMD EPYC).", "Our DFT code, HSE06 single point with band energies (24 atoms, 16 k-points, bands at 2 k-points): 80 s on 16 vCPUs (AMD EPYC).", "Our DFT code, r²SCAN single point with band energies (24 atoms, 90 k-points, bands at 4 k-points): 21 s on 4 vCPUs (AMD EPYC).", "Our DFT code, r²SCAN DFPT Γ-point phonons, permittivity and Born charges with their ground state (24 atoms, 36 k-points, further k-points of its own for the field's response): 57 s on 16 vCPUs (AMD EPYC).", "pydefect, finite-size charge corrections, 19 runs: 2 to 4 s each on 4 vCPUs, summing to 53 s.", "Its runs, timed or not, include those on the perfect crystal, and the semilocal search for the defect's structures."]}}